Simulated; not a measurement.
{"formula": "CsRbCo2Br8", "space_group": "P-1", "property": "relaxed structure and formation energy", "method": {"name": "r²SCAN+U+rVV10 (U = 2.3 eV on Co)", "program": "dft", "known_error": "On oxides and halides with a U in our tests, it missed measured formation enthalpies by 0.03 eV per atom and volumes by 2% on average. Its competing phases and elements may have used any of our builds. Put on one zero, their energies agreed within 0.13 meV per atom in nine of ten, but about one magnetic run in fifty ended in another state."}, "notes": ["A learned potential took the relaxation's first steps, and DFT finished it. No distortion of lower symmetry was looked for, except any that an order of spins or orbitals brings, so the crystal may be unstable against one.", "The hull is built from a list of measured and predicted phases of these elements, in the same method. Most of those were relaxed by a learned potential and then loosely by DFT, which in a few left the potential's cell as it was.", "The energies of the metals with a U, and of O₂, F₂ and Cl₂, each have a shift that is fitted to measured formation enthalpies.", "A label such as Br1 counts that element's sites, in the structure's order.", "The formation energy is relative to bcc Cs, bcc Rb, Co's fitted energy and solid Br₂.", "Our list of phases has no other structure of this formula, so none was compared.", "Its gap is called direct or indirect in the zone of the magnetic cell, which is twice as large as the crystal's primitive cell and folds its bands.", "In our tests on five chlorides and bromides, the gap in r²SCAN with a U was up to 1.5 eV too narrow.", "r²SCAN+U+rVV10 can choose the wrong magnetic order, or give one to a crystal that really has none.", "With a U, an order of the d orbitals can distort a crystal far more than it really does."], "caution": "Some of these results are doubtful; see the notes after them.", "values": {"formation_energy_eV_per_atom": -0.926, "energy_above_hull_meV_per_atom": 130, "band_gap_eV": 1.34, "gap_is_direct": false, "least_direct_gap_eV": 1.36, "density_g_per_cm3": 3.83, "volume_Å3_per_atom": 35.21, "magnetic_order": "antiferromagnetic", "kind_of_order_is_decided_in_this_method": true, "net_moment_μB_per_formula_unit": 0.0, "dimensions_of_bonding": 3, "is_polar": false, "nearest_neighbours_Å": {"Co–Br": 2.31, "Rb–Br": 3.42, "Cs–Br": 3.64}, "neighbours": {"Cs": "12 Br at 3.64 to 4.19 Å [CsBr₁₂ cuboctahedron]", "Rb": "6 Br (4 at 3.42 and 2 at 3.48 Å) [RbBr₆ octahedron, angles 82 to 98°]", "Co": "4 Br (1 at 2.31, 1 at 2.32 and 2 at 2.33 Å) [CoBr₄ tetrahedron, angles 104 to 114°]", "Br1, Br2 and Br4": "1 Co at 2.32 to 2.33 Å, 1 Rb at 3.42 to 3.48 Å and 1 Cs at 3.64 to 3.70 Å", "Br3": "1 Co at 2.31 Å and 3 Cs (2 at 4.05 and 1 at 4.19 Å)"}, "lowest_mixture_of_other_formulas": [{"formula": "CsCoBr3", "space_group": "P6_3/mmc", "share_of_atoms": 0.417, "formation_energy_eV_per_atom": -1.277, "structure_is_by_analogy": true}, {"formula": "RbBr3", "space_group": "Pnma", "share_of_atoms": 0.333, "formation_energy_eV_per_atom": -1.063, "structure_is_by_analogy": true}, {"formula": "CoBr2", "space_group": "P-3m1", "share_of_atoms": 0.25, "formation_energy_eV_per_atom": -0.679, "structure_is_from": "the Materials Project"}], "energy_above_that_mixture_meV_per_atom": 130}, "structure": {"cell": {"a": 6.92, "b": 7.172, "c": 10.463, "alpha": 90.52, "beta": 108.64, "gamma": 118.84}, "sites": [["Cs", "1a", 0, 0, 0], ["Rb", "1g", 0, 0.5, 0.5], ["Co", "2i", 0.472, 0.7434, 0.2228], ["Br", "2i", 0.1377, 0.9682, 0.6893], ["Br", "2i", 0.2704, 0.8563, 0.3126], ["Br", "2i", 0.3238, 0.6612, 0.9849], ["Br", "2i", 0.4516, 0.4347, 0.3031]], "relaxed_in": "r²SCAN+U+rVV10 (U = 2.3 eV on Co)", "before_relaxation": {"source": "a calculated one from the Alexandria database", "space_group": "R-3", "cell": {"a": 7.321, "c": 31.253}, "sites": [["Cs", "3a", 0, 0, 0], ["Rb", "3b", 0, 0, 0.5], ["Co", "6c", 0, 0, 0.2571], ["Br", "6c", 0, 0, 0.3314], ["Br", "18f", 0.0056, 0.404, 0.4345]]}}, "notes_on_the_results": {"notes": ["The crystal's relaxation began in space group R-3 with 12 atoms in the primitive cell, and didn't keep that symmetry.", "Occupations of the d shells' natural orbitals, out of 1 for each spin, with U = 2.3 eV on Co: Co, majority 1.00 × 5 and minority 1.00, 0.45, 0.39, 0.20, 0.17.", "The electrons with a U may settle in several states, and this is the lowest that a search found in this cell. The orbitals with a U have less symmetry than the starting structure, and the atoms were free to follow."]}, "run_times": {"relaxation_and_ground_state": ["The learned potential PET-OMat, first guess at the structure, which DFT may not use (12 atoms): 7 s on 4 vCPUs (AMD EPYC).", "r²SCAN+U+rVV10 single point (12 atoms, 25 k-points, spin-polarised): 72 s on 4 vCPUs (AMD EPYC).", "r²SCAN+U+rVV10 search for the lowest filling of the orbitals, 3 runs (spin-polarised, light settings): from 91 s (24 atoms, 4 k-points) to 21 min (12 atoms, 8 k-points) on 4 vCPUs, summing to 33 min.", "r²SCAN+U+rVV10 single point, 12 runs (12 atoms): from 15 s to 62 s (both of those: 25 k-points, spin-polarised) on 4 vCPUs, summing to 5.2 min.", "r²SCAN+U+rVV10 single point, 26 runs (spin-polarised): from 5 s to 29 s (both of those: 24 atoms, 9 k-points, light settings) on 16 vCPUs, summing to 5.3 min.", "r²SCAN+U+rVV10 relaxation, 6 runs (spin-polarised): from 23 s (12 atoms, 32 k-points, 2 steps) to 2.4 min (24 atoms, 54 k-points, 6 steps) on 16 vCPUs (Intel Xeon), summing to 6.2 min.", "r²SCAN+U+rVV10 single point with band energies, 3 runs (24 atoms, 54 k-points, spin-polarised): from 51 s (bands at 30 k-points) to 1.9 min (bands at 83 k-points) on 16 vCPUs (Intel Xeon), summing to 3.9 min.", "Together these used 6.7 vCPU-hours."]}}